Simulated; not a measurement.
{"material": "amorphous Sn₇₅In₁₄W₁₁ oxide", "family": "amorphous oxide semiconductors", "design": {"base": "Sn", "second": "In", "second_percent": 14, "third": "W", "third_percent": 11, "fourth": null, "fourth_percent": 0}, "nominal_atomic_percent": {"In": 4.61, "O": 67.11, "Sn": 24.67, "W": 3.62}, "method": "One cell of this glass, which learned potentials quenched from the melt and DFT then relaxed. One cell's values scatter about the glass's. Springs kept the hot anions from pairing. So fast a quench leaves more disorder than a real glass has, and the composition may really crystallise or unmix. VASP then calculated the cells in r²SCAN+rVV10 at one k-point, without spin. A cell counts as relaxed if no force is over 0.15 eV/Å. A learned potential proposes how the ions follow a strain or a field, and directions in which it slides are pinned. That can leave one cell's modulus a fifth too high. The moduli are Voigt's averages, an upper bound. Neighbours are counted within 1.32 times the cation's usual distance to its three nearest anions, and their means are over the cations. The mean bond length averages each kind of bond's median. The formation energy is from the elements' crystals and molecules, whose runs had their own cutoff and k-meshes, with no correction. The electrons' responses are plain r²SCAN's. ε∞ is from our DFT code, by perturbation theory on a 3×3×3 mesh, with the cells as VASP had relaxed them. The ions' part of κ is VASP's, with Born charges from a finite field at one k-point. The spectrum is VASP's, of independent electrons on a 3×3×3 mesh, with the empty bands raised by HSE06's shift. Tauc's line is fitted where α is 30,000 to 200,000 per cm, and no gap is given where it ends well below the cells' lowest transitions. The index is at 633 nm, from our DFT code's ε∞, with that spectrum's dispersion.", "check_against_measurements": {"summary": "Against measurements on dense films and bulk glasses of oxides and oxynitrides, this method's mean error, and its root-mean-square error in a change, were: density 1% low and 5% (45 cases); Young's modulus 18% low and 21% (29 cases); index 1% high and 3% (34 cases); dielectric constant κ 3% low and 37% (76 cases); Tauc gap 13% low and 23% (31 cases, and 1 with no value). Over amorphous materials of all sorts, they were 1% high and 2% for 50 bond lengths, and 1% high and 13% for 53 coordination numbers. No formation energy or thermal conductivity was compared. Those cases had ε∞ from VASP's finite field at one k-point, so the index and κ with our DFT code's ε∞ haven't been compared with measurements.", "properties": {"density": {"bar": "met", "least_change_taken_as_resolved": "12%"}, "Young's modulus": {"bar": "missed, with an error in a change of 21% (23% among films), against a bar of 11% and 64% for predicting no change", "least_change_taken_as_resolved": "26%"}, "refractive index": {"bar": "missed, with an error in a change of 4.1% among films, against a bar of 3.5% and 19% for predicting no change", "least_change_taken_as_resolved": "7%"}, "dielectric constant κ": {"bar": "missed, with an error in a change of 37% (45% among films), against a bar of 15% and 90% for predicting no change", "least_change_taken_as_resolved": "57%"}, "mean bond length": {"bar": "missed, with an error in a change of 2.7% among films, against a bar of 2% and 22% for predicting no change", "least_change_taken_as_resolved": "4%"}, "mean coordination number": {"bar": "missed, with an error in a change of 13% (15% among films), against a bar of 10% and 69% for predicting no change", "least_change_taken_as_resolved": "17%"}}}, "atoms_in_the_cell": {"In": 4, "O": 68, "Sn": 25, "W": 4}, "density_g_per_cm3": 6.659, "youngs_modulus_gpa": 100.202, "mean_coordination": 5.818, "mean_bond_length_angstrom": 2.063, "formation_energy_ev_per_atom": -1.801, "static_dielectric_constant": 16.343, "refractive_index": 2.144, "tauc_gap_ev": 2.865, "bulk_modulus_gpa": 96.519, "shear_modulus_gpa": 37.756, "electronic_dielectric_constant": 4.364, "hse06_gap_between_levels_at_gamma_ev": 2.582, "failures": [], "structure_from_the_learned_potential": {"cubic_cell_side_angstrom": 10.938, "positions_angstrom": {"In": [[10.577, 0.949, 9.418], [6.822, 8.133, 6.574], [2.029, 3.903, 5.67], [5.878, 2.35, 6.284]], "O": [[8.582, 0.491, 2.236], [8.63, 4.71, 9.658], [6.771, 0.852, 4.988], [5.157, 3.448, 4.65], [3.912, 1.372, 6.205], [5.022, 4.063, 1.887], [7.389, 6.735, 8.112], [6.797, 1.289, 7.772], [9.691, 9.083, 8.822], [6.501, 4.372, 6.791], [10.145, 2.706, 8.279], [1.277, 4.662, 7.584], [7.362, 7.443, 2.483], [10.509, 10.522, 0.17], [3.18, 5.56, 4.708], [6.242, 5.907, 4.637], [5.315, 8.987, 5.383], [10.852, 6.448, 9.302], [2.792, 8.328, 4.47], [1.015, 4.163, 10.193], [5.901, 7.251, 10.589], [9.628, 0.546, 7.332], [4.905, 6.952, 6.847], [1.803, 7.12, 1.766], [6.194, 10.057, 2.452], [2.27, 7.368, 7.821], [0.421, 1.386, 2.48], [10.201, 2.39, 0.12], [4.96, 6.609, 2.293], [8.482, 7.162, 10.618], [1.31, 4.357, 2.082], [8.378, 7.225, 5.452], [3.934, 8.735, 1.849], [9.826, 1.089, 4.824], [10.116, 5.364, 1.104], [6.357, 1.85, 2.614], [8.196, 9.807, 6.359], [3.977, 0.518, 3.436], [9.573, 4.725, 6.778], [2.855, 6.032, 10.335], [7.175, 9.649, 0.264], [0.223, 8.658, 6.509], [1.583, 1.508, 10.38], [3.792, 3.214, 10.088], [0.115, 3.736, 4.794], [1.168, 10.894, 8.219], [9.721, 8.604, 1.674], [2.576, 2.631, 3.994], [3.271, 9.911, 7.005], [3.002, 1.946, 1.412], [1.436, 9.998, 2.426], [8.44, 0.271, 9.679], [3.25, 10.34, 10.715], [5.917, 4.806, 9.523], [10.81, 6.578, 3.733], [1.436, 10.864, 5.326], [9.174, 3.192, 2.513], [7.361, 2.431, 0.135], [7.187, 4.977, 0.854], [1.274, 2.088, 6.616], [8.481, 5.349, 3.604], [3.717, 4.112, 7.154], [1.024, 8.233, 10.49], [3.467, 1.116, 8.631], [6.671, 9.489, 8.307], [9.84, 9.497, 3.973], [8.225, 3.075, 5.312], [5.188, 1.288, 0.118]], "Sn": [[5.624, 3.513, 0.033], [6.923, 0.59, 1.045], [1.971, 0.736, 3.583], [3.336, 8.086, 6.331], [4.366, 2.56, 3.026], [0.546, 8.2, 8.409], [10.372, 10.485, 2.192], [10.432, 4.648, 8.597], [10.09, 2.595, 6.245], [2.792, 4.669, 8.929], [6.581, 5.514, 2.703], [1.065, 2.739, 0.974], [10.495, 4.727, 3.117], [10.174, 10.191, 5.821], [0.967, 6.054, 0.195], [5.885, 8.338, 1.362], [8.86, 3.782, 0.54], [8.18, 1.819, 3.73], [3.208, 6.948, 3.164], [8.014, 5.188, 5.652], [9.149, 7.609, 3.506], [5.502, 10.498, 4.226], [4.866, 5.176, 5.886], [2.236, 8.981, 0.894], [9.114, 9.053, 10.712]], "W": [[7.189, 6.195, 9.776], [2.421, 0.581, 6.966], [3.405, 1.166, 10.402], [7.834, 10.806, 8.01]]}}, "structure_relaxed_by_dft": {"cubic_cell_side_angstrom": 10.94, "positions_angstrom": {"In": [[10.592, 0.956, 9.429], [6.821, 8.146, 6.57], [2.023, 3.895, 5.68], [5.885, 2.341, 6.288]], "O": [[8.589, 0.497, 2.223], [8.635, 4.72, 9.662], [6.765, 0.848, 4.981], [5.143, 3.436, 4.659], [3.938, 1.314, 6.193], [5.009, 4.067, 1.887], [7.376, 6.744, 8.104], [6.846, 1.331, 7.787], [9.687, 9.104, 8.823], [6.502, 4.369, 6.793], [10.166, 2.718, 8.286], [1.28, 4.66, 7.581], [7.367, 7.449, 2.482], [10.53, 10.528, 0.18], [3.166, 5.567, 4.723], [6.236, 5.898, 4.635], [5.318, 8.961, 5.359], [10.867, 6.464, 9.297], [2.799, 8.339, 4.45], [1.014, 4.171, 10.205], [5.915, 7.25, 10.6], [9.632, 0.566, 7.32], [4.885, 6.944, 6.847], [1.802, 7.131, 1.755], [6.203, 10.069, 2.465], [2.256, 7.353, 7.837], [0.428, 1.391, 2.481], [10.199, 2.393, 0.129], [4.954, 6.618, 2.302], [8.505, 7.167, 10.604], [1.313, 4.362, 2.097], [8.376, 7.226, 5.442], [3.95, 8.759, 1.816], [9.836, 1.084, 4.807], [10.119, 5.365, 1.115], [6.364, 1.867, 2.606], [8.223, 9.797, 6.378], [3.963, 0.519, 3.424], [9.576, 4.736, 6.777], [2.86, 6.034, 10.355], [7.178, 9.653, 0.265], [0.216, 8.628, 6.505], [1.575, 1.529, 10.374], [3.796, 3.22, 10.077], [0.108, 3.72, 4.805], [1.155, 10.827, 8.224], [9.734, 8.596, 1.672], [2.571, 2.634, 4.003], [3.259, 9.876, 6.993], [3.005, 1.965, 1.39], [1.445, 10.009, 2.434], [8.453, 0.276, 9.704], [3.225, 10.357, 10.703], [5.93, 4.797, 9.524], [10.826, 6.574, 3.734], [1.414, 10.845, 5.338], [9.164, 3.19, 2.515], [7.357, 2.437, 0.121], [7.192, 4.985, 0.861], [1.292, 2.067, 6.635], [8.482, 5.342, 3.608], [3.722, 4.101, 7.163], [1.026, 8.255, 10.488], [3.45, 1.117, 8.619], [6.645, 9.533, 8.279], [9.828, 9.5, 3.974], [8.227, 3.072, 5.321], [5.185, 1.275, 0.125]], "Sn": [[5.621, 3.521, 0.041], [6.931, 0.598, 1.039], [1.957, 0.738, 3.614], [3.295, 8.046, 6.321], [4.363, 2.555, 3.024], [0.556, 8.245, 8.418], [10.379, 10.489, 2.198], [10.433, 4.666, 8.59], [10.086, 2.576, 6.254], [2.796, 4.688, 8.93], [6.583, 5.529, 2.704], [1.062, 2.746, 0.982], [10.494, 4.717, 3.126], [10.195, 10.185, 5.821], [0.958, 6.062, 0.192], [5.895, 8.354, 1.369], [8.858, 3.783, 0.544], [8.184, 1.814, 3.732], [3.193, 6.934, 3.163], [8.015, 5.189, 5.657], [9.165, 7.609, 3.498], [5.478, 10.497, 4.235], [4.867, 5.169, 5.888], [2.236, 8.997, 0.896], [9.125, 9.059, 10.718]], "W": [[7.199, 6.196, 9.776], [2.434, 0.56, 6.989], [3.4, 1.184, 10.41], [7.856, 10.82, 8.02]]}}, "run_times": ["r²SCAN response to a field in our DFT code, 4 runs (101 to 102 atoms): 33 to 36 s each on one H100."]}